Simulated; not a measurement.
{"formula": "RbK3Na2Cl6", "space_group": "C2/m", "property": "orbital make-up of the electronic states", "method": {"name": "r²SCAN+rVV10, with Löwdin's projections of the states", "program": "our DFT code", "known_error": "In our tests on 61 crystals, our DFT code and VASP agreed within 0.05 eV on a centre and 1 point on a share nine times in ten, but another choice of orbitals often changes a share by 10 to 60% of itself, and typically moves a centre by 0.1 eV, or by 0.3 for an early metal's d and 0.7 for a metal's p."}, "notes": ["Our DFT code projects the states on free atoms' orbitals, made orthogonal by Löwdin's method, and our own script averages over energy, so counts and shares are approximate.", "A shell's centre is the mean energy of the middle 80% of its filled states, over all its element's atoms, and its marks are the means around their 10% and 90% points. Its count includes its share of the bonds, so a formally empty shell has one too.", "Energies are from the valence-band top, and states are counted down to −17 eV. A shell may have gaps between its marks, so its centre is a mean and needn't be a level. Weight in a distant band can pull a mark far out, and the centre too.", "The shares of the highest filled and the lowest empty state are means over any states that are degenerate with them. Those within 0.3 eV can differ, since a flatter band nearby can outweigh that state.", "These states are calculated without spin–orbit coupling, which would split Rb 4p.", "The remaining notes are on the crystal's structure and ground state.", "The gap of a halide in r²SCAN+rVV10 is typically 25 to 35% too narrow, by our tests."], "caution": "Some of these results are doubtful; see the notes after them.", "values": {"filled_shells": {"Rb 4p": {"electrons_per_atom": 6.0, "centre_eV": -8.02, "lower_mark_eV": -8.1, "upper_mark_eV": -7.9}, "K 3p": {"electrons_per_atom": 6.0, "centre_eV": -10.94, "lower_mark_eV": -11.1, "upper_mark_eV": -10.6}, "Cl 3p": {"electrons_per_atom": 5.8, "centre_eV": -0.53, "lower_mark_eV": -1.1, "upper_mark_eV": -0.2}}, "shares_within_0.3_eV_of_the_valence_band_top_percent": {"Cl 3p": 98, "the rest": 2}, "shares_within_0.3_eV_of_the_conduction_band_bottom_percent": {"Cl 3p": 2, "the rest": 98}, "shares_of_the_highest_filled_state_percent": {"Cl 3p": 99, "the rest": 1}, "shares_of_the_lowest_empty_state_percent": {"the rest": 100}}, "structure": {"cell": {"a": 18.722, "b": 4.294, "c": 8.668, "beta": 103.28}, "sites": [["Rb", "2a", 0, 0, 0], ["K", "2c", 0, 0, 0.5], ["K", "4i", 0.3364, 0, 0.1697], ["Na", "4i", 0.3283, 0, 0.6573], ["Cl", "4i", 0.1719, 0, 0.1064], ["Cl", "4i", 0.1726, 0, 0.5697], ["Cl", "4i", 0.4891, 0, 0.7332]], "relaxed_in": "r²SCAN+rVV10", "starting_structure": "a calculated one from the Alexandria database"}, "ground_state": {"method": "r²SCAN+rVV10", "program": "our DFT code", "energy_above_hull_meV_per_atom": 36, "magnetic_order": "none"}, "notes_on_the_results": {"notes": ["The highest energy at which Rb 4p holds most of the states is −7.86 eV, and the next band begins 6.45 eV above that. The highest energy at which K 3p holds most of the states is −10.51 eV, and the next band begins 2.40 eV above that.", "The rest of the states lies in shells that aren't named, such as most elements' outer s, or in no orbital, as between the atoms. At the conduction-band bottom it is so large that the named shells are a poor description. Most metals' empty p shells aren't projected on, so their neighbours' counts and shares take in part of that weight."]}, "run_times": {"this_property": ["Our DFT code, r²SCAN+rVV10 single point with density of states (12 atoms, 108 k-points, 1,183-point k-mesh for the density of states): 69 s on 16 vCPUs (Intel Xeon)."]}}